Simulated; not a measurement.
{"title": "Selective deposition: H₂ [hydrogen] on what Ru(acac)₃ [tris(acetylacetonato)ruthenium] leaves on hydroxylated monoclinic ZrO₂(-111), with 4.5 bridging OH per nm²", "notation": "A star marks what is bound to the surface. acac is acetylacetonato. Where an atom is called the face's, it may be the fragment's.", "series": [{"series": "Selective deposition: H₂ [hydrogen] on what Ru(acac)₃ [tris(acetylacetonato)ruthenium] leaves on each surface", "what_changes": "the surface"}, {"series": "Selective deposition: H₂ [hydrogen] on what each precursor leaves on hydroxylated monoclinic ZrO₂(-111), with 4.5 bridging OH per nm²", "what_changes": "the precursor"}, {"series": "Selective deposition: each co-reactant on what Ru(acac)₃ [tris(acetylacetonato)ruthenium] leaves on hydroxylated monoclinic ZrO₂(-111), with 4.5 bridging OH per nm²", "what_changes": "the co-reactant"}], "method": {"slab": "The slab was cut from the bulk crystal, with 3 trilayers, of which the lowest is held. Water was split on it, at places that were sought with the learned potential PET-MAD and ranked in r²SCAN+rVV10. Its back has the same ending, which is held too. It carries the product of the fastest first reaction that was found, O–H* + Ru(acac)₃ → O–Ru(acac)₂* + Hacac. For this record DFT relaxed all but the 45 held atoms of the slab's 154 (RuZr₃₆C₁₀H₂₅O₈₂), in a periodic cell of 11.97 by 12.18 Å at 114° (1.33 nm²) that is 30 Å high.", "dft": "Plane-wave PAW DFT, with a cutoff of 540 eV (around which the plane waves fade out), the Γ point alone, Gaussian smearing of 0.01 eV and a dipole correction. Each gas is one molecule in a box, at the same cutoff. Structures were converged on r²SCAN+rVV10's own forces, to 0.03 eV/Å unless a doubt says otherwise, by our optimiser, in which a learned potential only chooses the next point. Each energy is then a single point with a search for lower electronic states, magnetic ones included. The values in HSE06-D3(BJ), optB88-vdW and rev-vdW-DF2 are such single points on r²SCAN+rVV10's structures, and not those methods' own minima or saddles. The values on a finer k-mesh are single points on the same structures. ωB97M-V was run only where r²SCAN+rVV10 gives the slab a gap of over 1.2 eV in all the states concerned.", "search_for_poses": "The bound state is the lowest unreacted one that the searches for reactions met, so only places near the reacting sites were tried.", "search_for_reactions": "The sorts of reaction were chosen by rule, from the molecule's groups and the face's sites. Each was searched with the potential PET-MAD (PET-MAD-S 1.6, learned from r²SCAN without spin), with D3(BJ) added, from many docked starts at a few sites of each kind, by climbing from half-made bonds and by driving them. A second search with a learned potential proposed further paths. DFT followed the likeliest paths of the likeliest sorts, going by their tops and by how firmly their products are held. A product is its own path's, and a lower one may lie at another site. A saddle has a negative curvature in DFT, and was followed down on both sides. No barrier was searched for between the gas, the bound state and a path's own start. A lower path, or another reaction altogether, may exist.", "warnings": "The optimiser's points go through the program's interface for dynamics, which can warn of a trajectory's energy whenever the search jumps to an unrelated structure. A real change of electronic state at a given structure shows against its single point, and is then listed as a doubt.", "states": "All of these are r²SCAN+rVV10's, unless a key names another method. An atom's number is its place in the cell, and a bonded neighbour is any atom within about 1.3 times the sum of the covalent radii, which at a saddle can be a mere contact. Energies count from the surface before the step, with any arriving gas far away. An imaginary wavenumber is from DFT's curvature along a direction that the optimiser's model gave, so its size is a lower limit. Atoms' moments are Hirshfeld's. A slab's gap and edges are those of the whole thin slab at its k-points, surface states and underside included, so they aren't the material's own. Where a molecule has no bound empty level, its LUMO is a state of its box. The dipole is the whole cell's, and is positive where its positive end is on top. Lists of vibrations hold the other atoms still, and so can give a smaller imaginary one. Positions are those of the molecule and the atoms that hold it, with the vacuum along +z."}, "known_errors": ["This method's transition states missed our check against measurements: r²SCAN+rVV10 put 18 of 19, mostly of small molecules on silicon and metals, lower against the gas than experiments do, and was off by 0.38 eV on average (76% of their mean size, or 3.7 decades in a rate at 250 °C), and rev-vdW-DF2 by 0.30 eV (59%). A second check judged r²SCAN+rVV10's mean errors by pass marks that we fixed beforehand. Its measurements are mostly of small molecules, and its desorptions mostly of weakly bound ones, near 200 K. The 55 free-energy barriers to desorption from metals were 22% off, mostly too high, which passes, but is no better than guessing one value for all (rev-vdW-DF2 was 30% off, mostly too low, and misses). Without Au and Ag r²SCAN+rVV10's error is 32%, which would miss. The 31 on bare oxides and graphite were 18% off, which passes (rev-vdW-DF2 was 29% off, and misses). The 20 prefactors of desorption were 1.5 decades off, mostly too high, which only just passes, but is no better than guessing one value for all. The 16 free-energy barriers to a first reaction on metals were 26% off, mostly too low, which misses (rev-vdW-DF2 was 26% off, mostly too low, and misses). The 14 free-energy barriers to a layer's decomposition on metals were 51% off, mostly too high, which misses, and is no better than guessing one value for all (rev-vdW-DF2 was 50% off, and misses). The worst was four times too high, in a perfect layer that left its fragments no free site, and 3 more layers gave no value. The 10 chances that a precursor reacts at a collision were 4.2 decades off, too high in 8, which misses, and is no better than guessing one value for all (rev-vdW-DF2 was 4.0 decades off, too high in 8, and misses). About half of those references are our estimates from the dose that saturates a face, whereas the calculation is for its best site. The 12 chances that H₂ or CH₄ reacts at a collision with a metal were 1.6 decades off, too high in 12, which passes (rev-vdW-DF2 was 1.0 decades off, too high in 10, and passes). The 43 full layers' densities were 27% off, which misses. On metals the outcome was right for 42 of 43 molecules that react on heating, and 18 of 27 that leave whole, which misses. Another 5 of its slowest cases hadn't ended. No rate was checked for a precursor of Mo, Ru or Hf, on a native oxide, or for any precursor on a layer.", "In r²SCAN+rVV10, 39 bound states moved by 0.02 eV on average (1% of the binding), and by 0.2 eV at most. The tops of 34 fastest reactions moved by 0.11 eV (11% of the barrier): four were lower by 0.1 to 0.5 eV, and three were higher, the worst by 0.8 and 1.2 eV. Once a slower reaction's top fell by 0.5 eV, which made it the fastest. Both searches share their potentials and their rules for sites, so they can miss the same path.", "Outside the rates, energies are electronic ones, extrapolated to no smearing, with no zero-point, thermal or entropy terms and no spin–orbit coupling. They hold for this slab and coverage, and the slab's size wasn't varied for this case.", "The face is one ideal slab, without steps, defects or impurities other than any that its description names, and it carries one such molecule in each cell.", "These are calculated steps on ideal slabs, and no forecast of whether or where a film grows, even where the methods agree. A rule that we built on such steps called 22 of 50 published cases of selective deposition rightly (44%), where always saying “no selectivity” gets 25."], "doubts": ["The fragment is taken as given. By r²SCAN+rVV10 at 250 °C and 10 Pa it forms at 10^0.0 s⁻¹ for each site. That first reaction has doubts of its own."], "binding": {"value": {"quantity": "adsorption energy, which is negative where it binds. With its sign turned it's the barrier to desorption, if none lies in the way of adsorption", "eV": {"r²SCAN+rVV10": -0.2, "HSE06-D3(BJ)": -0.21, "optB88-vdW": -0.2, "rev-vdW-DF2": -0.16, "r²SCAN+rVV10 on a finer k-mesh": -0.2}, "agreement": "The slab's 4 methods with dispersion agree on the sign, and span 0.05 eV, or 25% of r²SCAN+rVV10's value."}, "held_by": "no bond or hydrogen bond, going by distances", "shortest_distances_Å": {"its H to the face's Zr": 2.74}, "states": {"the surface alone": {"bonded_neighbours_Å": {"Zr100": "O79 1.97, O107 2.06, O113 2.10, O94 2.13, O109 2.13, O89 2.27"}, "bader_charges_e": {"Zr100": 2.64}, "moments_muB": {"cell": 1.0, "Ru126": 0.78, "O118": 0.12}, "gap_eV": {"r²SCAN+rVV10": 0.88, "HSE06-D3(BJ)": 2.29}, "band_edges_from_the_vacuum_eV": {"r²SCAN+rVV10": {"highest_filled": -3.88, "lowest_empty": -3.0}, "HSE06-D3(BJ)": {"highest_filled": -4.58, "lowest_empty": -2.28}}, "dipole_e_Å": 0.47}, "the free molecule": {"bonded_neighbours_Å": {"H155": "H156 0.74", "H156": "H155 0.74"}, "bader_charges_e": {"H155": 0.0, "H156": 0.0}, "homo_lumo_gap_eV": {"r²SCAN+rVV10": 10.91, "HSE06-D3(BJ)": 11.49}}, "the bound molecule": {"bonded_neighbours_Å": {"Zr100": "O79 1.98, O107 2.06, O113 2.10, O94 2.13, O109 2.13, O89 2.27", "H155": "H156 0.75", "H156": "H155 0.75"}, "bader_charges_e": {"Zr100": 2.64, "H155": 0.05, "H156": -0.05, "sum over the atoms from the gas": 0.0}, "moments_muB": {"cell": 1.0, "Ru126": 0.78, "O118": 0.12}, "gap_eV": {"r²SCAN+rVV10": 0.88, "HSE06-D3(BJ)": 2.3}, "dipole_e_Å": 0.47}}, "vibrations": {"method": "r²SCAN+rVV10, harmonic, with imaginary wavenumbers written as negative", "moving_atoms": "H2", "zero_point_energy_less_the_reactants_eV": 0.09, "wavenumbers_per_cm": [4250, 624, 353, 279, 204, 156]}, "positions_Å": "O79 -1.76 -0.73 12.41; O89 -3.87 0.04 13.68; O94 0.27 0.15 14.53; Zr100 -1.77 -0.47 14.37; O107 -2.14 1.52 14.80; O109 -0.66 -2.29 14.46; O113 -3.03 -1.95 15.15; H155 -0.73 -0.77 16.93; H156 -1.35 -0.37 17.08"}, "reactions": [{"sort": "transfer of its hydrogen to the fragment's acac", "equation": "Ru(acac)₂* + H₂ → RuH(acac)* + Hacac", "reacting_bonds": {"where_the_path's_search_began": "at the grafted Ru, with the molecule's hydrogen going straight to the acac", "bonds_to_form": ["H156–O143", "Ru126–H155"], "bonds_to_break": ["H155–H156"], "bonds_free_to_break_or_stay": ["Ru126–O143", "Ru126–O147"]}, "outcome": "Two saddles were found on the path. DFT relaxed another start at this site to a minimum with the by-product still adsorbed, and that gives the products on the surface. No way to it was joined.", "values": [{"quantity": "barrier, from the bound molecule to the highest saddle", "eV": {"r²SCAN+rVV10": 1.07, "HSE06-D3(BJ)": 1.03, "optB88-vdW": 1.24, "rev-vdW-DF2": 1.14, "r²SCAN+rVV10 on a finer k-mesh": 1.07}, "agreement": "The slab's 4 methods with dispersion span 0.21 eV, or 20% of r²SCAN+rVV10's value."}, {"quantity": "energy of the highest saddle, from the reactants apart", "eV": {"r²SCAN+rVV10": 0.87, "HSE06-D3(BJ)": 0.82, "optB88-vdW": 1.04, "rev-vdW-DF2": 0.97, "r²SCAN+rVV10 on a finer k-mesh": 0.88}, "agreement": "The slab's 4 methods with dispersion agree on the sign, and span 0.22 eV, or 25% of r²SCAN+rVV10's value."}, {"quantity": "reaction energy with all the products on the surface, from the reactants apart", "eV": {"r²SCAN+rVV10": 0.37, "HSE06-D3(BJ)": 0.14, "optB88-vdW": 0.41, "rev-vdW-DF2": 0.37, "r²SCAN+rVV10 on a finer k-mesh": 0.37}, "agreement": "The slab's 4 methods with dispersion agree on the sign, and span 0.27 eV, or 73% of r²SCAN+rVV10's value."}, {"quantity": "reaction energy with the by-product in the gas, from the reactants apart", "eV": {"r²SCAN+rVV10": 1.18, "HSE06-D3(BJ)": 1.0, "optB88-vdW": 1.38, "rev-vdW-DF2": 1.09, "r²SCAN+rVV10 on a finer k-mesh": 1.18}, "agreement": "The slab's 4 methods with dispersion agree on the sign, and span 0.38 eV, or 32% of r²SCAN+rVV10's value."}, {"quantity": "desorption energy of the by-product, which includes the surface's relaxation afterwards, with no barrier searched for"}], "states": [{"state": "the path's start", "is": "a minimum", "energy_eV": -0.13, "lengths_Å": {"H156–O143": 4.93, "Ru126–H155": 4.22, "H155–H156": 0.75, "Ru126–O143": 2.03, "Ru126–O147": 2.08}, "other_bonds_since_the_reactants": "Zr105–O143 formed"}, {"state": "saddle 1", "is": "a saddle", "energy_eV": 0.75, "lengths_Å": {"H156–O143": 2.09, "Ru126–H155": 2.17, "H155–H156": 0.76, "Ru126–O143": 2.57, "Ru126–O147": 2.17}, "angles_deg": {"H155–H156–O143": 144, "Ru126–O143–H156": 57, "H156–H155–Ru126": 88, "O143–Ru126–H155": 70, "O147–Ru126–H155": 121}, "imaginary_wavenumber_per_cm": 261, "bonded_neighbours_Å": {"Ru126": "O118 1.91, O129 1.96, O133 1.99, O108 2.10, O147 2.17", "O143": "C142 1.28, Zr105 2.22", "O147": "C145 1.27, Ru126 2.17", "H155": "H156 0.76", "H156": "H155 0.76"}, "bader_charges_e": {"Ru126": 1.58, "O143": -1.27, "O147": -1.22, "H155": 0.03, "H156": 0.01}, "moments_muB": {"cell": 1.0, "Ru126": 0.8, "O118": 0.11}, "gap_eV": {"r²SCAN+rVV10": 1.09, "HSE06-D3(BJ)": 2.49}, "dipole_e_Å": 0.65, "other_bonds_since_the_reactants": "Zr105–O143 formed"}, {"state": "intermediate 1", "is": "a minimum", "energy_eV": 0.53, "lengths_Å": {"H156–O143": 1.94, "Ru126–H155": 1.73, "H155–H156": 0.83, "Ru126–O143": 3.01, "Ru126–O147": 2.13}, "other_bonds_since_the_reactants": "Zr105–O143 and Ru126–H156 formed"}, {"state": "saddle 2", "is": "a saddle", "energy_eV": 0.87, "lengths_Å": {"H156–O143": 1.23, "Ru126–H155": 1.62, "H155–H156": 1.13, "Ru126–O143": 3.05, "Ru126–O147": 2.14}, "angles_deg": {"H155–H156–O143": 145, "Ru126–O143–H156": 17, "H156–H155–Ru126": 86, "O143–Ru126–H155": 46, "O147–Ru126–H155": 109}, "imaginary_wavenumber_per_cm": 746, "bonded_neighbours_Å": {"Ru126": "H155 1.62, H156 1.91, O118 1.93, O133 2.02, O108 2.04, O129 2.12, O147 2.14", "O143": "H156 1.23, C142 1.29, Zr105 2.65", "O147": "C145 1.28, Ru126 2.14", "H155": "Ru126 1.62", "H156": "O143 1.23, Ru126 1.91"}, "bader_charges_e": {"Ru126": 1.38, "O143": -1.2, "O147": -1.23, "H155": -0.23, "H156": 0.4}, "moments_muB": {"cell": 1.0, "Ru126": 0.75}, "gap_eV": {"r²SCAN+rVV10": 1.0, "HSE06-D3(BJ)": 2.34}, "dipole_e_Å": 0.64, "other_bonds_since_the_reactants": "Zr105–O143 formed"}, {"state": "the path's end", "is": "a minimum", "energy_eV": 0.69, "lengths_Å": {"H156–O143": 1.0, "Ru126–H155": 1.61, "H155–H156": 1.62, "Ru126–O143": 3.35, "Ru126–O147": 2.2}, "bonded_neighbours_Å": {"Ru126": "H155 1.61, O118 1.92, O108 2.01, O133 2.03, O129 2.13, O147 2.20", "O143": "H156 1.00, C142 1.31", "O147": "C145 1.27, Ru126 2.20", "H155": "Ru126 1.61", "H156": "O143 1.00"}, "bader_charges_e": {"Ru126": 1.31, "O143": -1.19, "O147": -1.24, "H155": -0.29, "H156": 0.6}, "moments_muB": {"cell": 1.0, "Ru126": 0.76}, "gap_eV": {"r²SCAN+rVV10": 0.77, "HSE06-D3(BJ)": 2.07}, "dipole_e_Å": 0.66}, {"state": "the surface after the step", "is": "a minimum", "lengths_Å": {"Ru126–H155": 1.6}, "bonded_neighbours_Å": {"Ru126": "H155 1.60, O118 1.95, O108 1.99, O133 2.01, O129 2.15, O115 2.34", "H155": "Ru126 1.60, Zr105 2.21"}, "bader_charges_e": {"Ru126": 1.28, "H155": -0.25}, "moments_muB": {"cell": 1.0, "Ru126": 0.76}, "gap_eV": {"r²SCAN+rVV10": 1.03, "HSE06-D3(BJ)": 2.44}, "band_edges_from_the_vacuum_eV": {"r²SCAN+rVV10": {"highest_filled": -4.27, "lowest_empty": -3.24}, "HSE06-D3(BJ)": {"highest_filled": -5.07, "lowest_empty": -2.64}}, "dipole_e_Å": 0.3, "other_bonds_since_the_reactants": "Zr105–H155 and O115–Ru126 formed"}, {"state": "the leaving gas", "is": "a molecule of C₅H₈O₂", "lengths_Å": {"H156–O143": 1.03}, "bonded_neighbours_Å": {"O143": "H156 1.03, C142 1.31", "O147": "C145 1.25", "H156": "O143 1.03"}, "bader_charges_e": {"O143": -1.2, "O147": -1.2, "H156": 0.64}, "homo_lumo_gap_eV": {"r²SCAN+rVV10": 4.08, "HSE06-D3(BJ)": 4.96}}, {"state": "the products together on the surface", "bonded_neighbours_Å": {"Ru126": "H155 1.56, O118 1.88, O133 1.99, O108 2.05, O129 2.07", "O143": "H156 1.00, C142 1.31", "O147": "C145 1.25, Zr101 2.24", "H155": "Ru126 1.56", "H156": "O143 1.00"}, "bader_charges_e": {"Ru126": 1.19, "O143": -1.22, "O147": -1.27, "H155": -0.14, "H156": 0.66}, "moments_muB": {"cell": 1.0, "Ru126": 0.8, "O118": 0.13}, "gap_eV": {"r²SCAN+rVV10": 1.24, "HSE06-D3(BJ)": 2.64}, "dipole_e_Å": 0.68}], "vibrations_at_its_top": {"method": "r²SCAN+rVV10, harmonic, with imaginary wavenumbers written as negative", "moving_atoms": "C5H10O2", "zero_point_energy_less_the_reactants_eV": 0.08, "wavenumbers_per_cm": [3529, 3189, 3136, 3132, 3084, 3082, 3021, 3003, 2003, 1591, 1557, 1490, 1470, 1458, 1454, 1437, 1381, 1375, 1317, 1247, 1218, 1189, 1045, 1038, 1031, 1026, 955, 942, 914, 839, 812, 694, 665, 653, 596, 563, 532, 416, 396, 259, 229, 203, 162, 158, 140, 116, 94, 65, 60, 42, -760]}, "positions_Å": {"saddle 2": "Zr105 4.46 -0.06 14.73; O108 3.61 -2.04 15.10; O118 1.31 -2.23 16.35; Ru126 3.08 -1.95 17.06; O129 3.55 -4.01 16.91; O133 2.47 -2.04 18.98; C141 5.98 2.22 18.35; C142 5.40 0.84 18.22; O143 4.55 0.70 17.27; C144 5.83 -0.17 19.07; C145 5.66 -1.55 18.88; C146 6.35 -2.51 19.81; O147 5.03 -2.11 17.92; H148 6.50 2.37 19.29; H149 5.20 2.96 18.21; H150 6.71 2.35 17.54; H151 6.48 0.12 19.89; H152 6.90 -2.01 20.60; H153 5.60 -3.18 20.23; H154 7.04 -3.13 19.23; H155 2.59 -0.41 17.13; H156 3.68 -0.17 17.34", "the surface after the step": "Zr105 4.40 0.01 14.60; O108 3.64 -2.06 14.63; O115 5.89 -1.23 15.84; O118 1.79 -1.95 16.40; Ru126 3.71 -1.67 16.58; O129 4.07 -3.79 16.75; O133 4.00 -1.39 18.55; H155 3.42 -0.10 16.58"}}], "rates": {"about": "Rates are by transition-state theory, from each named method's energies on r²SCAN+rVV10's structures, with a value for each temperature. The spread is the range of the methods' logarithms. rev-vdW-DF2 and optB88-vdW are close kin, so their agreement shows little. Gases are ideal, with their translation, rigid rotation, symmetry number and spin. Calculated vibrations are r²SCAN+rVV10's harmonic ones, of the whole molecule and of the surface's light atoms that it engages. A small imaginary one counts as real, and any under 50 cm⁻¹ is raised to that. Every site is taken to cover 0.2 nm², to match the calculated one, to ignore its neighbours and to trap each molecule that strikes it while it's empty. Desorption follows from that by detailed balance. “At once” marks a constant over kT/h, about 10¹³ s⁻¹, where this theory fails and no spread is given. A reaction's rate is how fast an unreacted site is converted for good, if that were its only reaction. A product can fall back until its by-product leaves, or until a further step uses it up, which is assumed to take a second. Only the time that a site spends unreacted is counted, so a rate can exceed that step's. The rate includes the wait for a molecule, so it can't exceed the collisions, and methods that all reach that limit may still differ on the barrier. Tunnelling, other conformers and a weakly bound molecule's free gliding are left out, so the spread isn't the whole error. These are single steps on an ideal face, and not rates of growth.", "celsius": [150, 250, 350, 450], "gas_pressure_Pa": 10, "log10_collisions_with_a_site_per_second": [5.3, 5.2, 5.2, 5.1], "the_whole_molecule": {"vibrations": "calculated", "entropy_of_adsorption_J_per_mol_K_at_250_C_and_1_bar": -94, "desorption": {"log10_prefactor_per_second_at_250_C": 13.9, "arrhenius_activation_energy_eV_at_250_C": {"r²SCAN+rVV10": 0.1, "optB88-vdW": 0.1, "HSE06-D3(BJ)": 0.12}, "log10_rate_constant_per_second": {"r²SCAN+rVV10": [12.7, 12.9, 13.1, 13.2], "rev-vdW-DF2": ["at once", "at once", "at once", "at once"], "optB88-vdW": [12.7, 12.9, 13.1, 13.1], "HSE06-D3(BJ)": [12.5, 12.8, 12.9, 13.0]}}, "log10_share_of_sites_taken_if_it_did_not_react": {"r²SCAN+rVV10": [-7.4, -7.7, -7.9, -8.0], "rev-vdW-DF2": [-7.8, -8.0, -8.2, -8.2], "optB88-vdW": [-7.4, -7.7, -7.9, -8.0], "HSE06-D3(BJ)": [-7.2, -7.5, -7.8, -7.9], "spread": [0.6, 0.5, 0.4, 0.3]}}, "reactions": [{"equation": "Ru(acac)₂* + H₂ → RuH(acac)* + Hacac", "vibrations": "calculated", "over_its_transition_state_from_the_bound_molecule": {"log10_prefactor_per_second_at_250_C": 11.9, "arrhenius_activation_energy_eV_at_250_C": {"r²SCAN+rVV10": 1.02, "rev-vdW-DF2": 1.08, "optB88-vdW": 1.18, "HSE06-D3(BJ)": 0.98}, "log10_rate_constant_per_second": {"r²SCAN+rVV10": [-0.2, 2.1, 3.7, 4.8], "rev-vdW-DF2": [-1.0, 1.4, 3.1, 4.3], "optB88-vdW": [-2.2, 0.5, 2.3, 3.6], "HSE06-D3(BJ)": [0.2, 2.4, 4.0, 5.0], "spread": [2.4, 1.9, 1.7, 1.4]}}, "log10_reverse_rate_constant_per_second": {"r²SCAN+rVV10": [8.2, 9.1, 9.7, 10.1], "rev-vdW-DF2": [7.0, 8.1, 8.9, 9.4], "optB88-vdW": [6.7, 7.8, 8.6, 9.2], "HSE06-D3(BJ)": [6.2, 7.4, 8.3, 8.9], "spread": [2.0, 1.7, 1.4, 1.2]}, "desorption_of_its_by_product": {"log10_prefactor_per_second_at_250_C": 17.5, "arrhenius_activation_energy_eV_at_250_C": {"r²SCAN+rVV10": 0.71, "rev-vdW-DF2": 0.62, "optB88-vdW": 0.87, "HSE06-D3(BJ)": 0.75}, "log10_rate_constant_per_second": {"r²SCAN+rVV10": [9.1, 10.7, 11.8, 12.5], "rev-vdW-DF2": [10.1, 11.6, 12.5, 13.2], "optB88-vdW": [7.2, 9.2, 10.5, 11.4], "HSE06-D3(BJ)": [8.5, 10.3, 11.4, 12.2], "spread": [2.9, 2.4, 2.0, 1.8]}}, "log10_chance_that_a_colliding_molecule_reacts_before_it_leaves": {"r²SCAN+rVV10": [-13.0, -10.9, -9.4, -8.4], "rev-vdW-DF2": [-14.1, -11.8, -10.2, -9.1], "optB88-vdW": [-15.0, -12.5, -10.8, -9.5], "HSE06-D3(BJ)": [-12.3, -10.3, -9.0, -8.0], "spread": [2.7, 2.2, 1.8, 1.5]}, "log10_rate_per_site_per_second": {"r²SCAN+rVV10": [-7.7, -5.6, -4.3, -3.2], "rev-vdW-DF2": [-8.9, -6.6, -5.0, -3.9], "optB88-vdW": [-9.8, -7.2, -5.6, -4.4], "HSE06-D3(BJ)": [-7.0, -5.1, -3.8, -2.9], "spread": [2.8, 2.1, 1.8, 1.5]}}]}, "notes_on_the_results": {"doubts": ["Every OH bridges two Zr, whereas half of those on the like face of HfO₂ are terminal, so the two differ in their sites as well as their cation."]}, "run_times": ["r²SCAN+rVV10 relaxation, with the learned potential PET-MAD choosing the steps, 9 runs (141 to 156 atoms): 247 to 624 s each on 16 vCPUs (AMD EPYC, Intel Xeon).", "r²SCAN+rVV10 single point, with a search for lower electronic states, 19 runs (141 to 156 atoms): 133 to 657 s each on 16 vCPUs (AMD EPYC, Intel Xeon).", "r²SCAN+rVV10 relaxation of a molecule in the DFT code, with the learned potential PET-MAD choosing the steps, 3 runs (2 to 15 atoms): 13 to 59 s each on 8 vCPUs (AMD EPYC, Intel Xeon).", "r²SCAN+rVV10 single point of a molecule in the DFT code, with a search for lower electronic states, 6 runs (2 to 15 atoms): 18 to 61 s each on 8 vCPUs (AMD EPYC, Intel Xeon).", "search for the step's paths with the learned potential PET-MAD and D3(BJ) (156 atoms): 2,874 s on 16 vCPUs (Intel Xeon).", "first guesses at the step's saddles with the learned potential PET-MAD and D3(BJ) (156 atoms): 445 s on 16 vCPUs (Intel Xeon).", "searches for saddles and their ends with a learned potential, and not DFT, 3 runs (156 atoms): 22 to 494 s each on one shared H100.", "turning groups about their bonds, with no energies: 3 s on 4 vCPUs (AMD EPYC).", "checks of the proposed structures with the learned potential PET-MAD and D3(BJ) (156 atoms): 533 s on 8 vCPUs (AMD EPYC).", "r²SCAN+rVV10 search for saddles and their ends in the DFT code, with the learned potential PET-MAD choosing the steps, 2 runs (156 atoms): 3,240 to 15,896 s each on 32 vCPUs (AMD EPYC, Intel Xeon).", "anneals by molecular dynamics, and relaxations with a learned potential, and not DFT, 2 runs (141 atoms): 16 to 54 s each on one shared H100.", "rev-vdW-DF2 single point of a molecule in the DFT code, with a search for lower electronic states, 3 runs (2 to 15 atoms): 10 to 42 s each on 8 vCPUs (AMD EPYC, Intel Xeon).", "optB88-vdW single point of a molecule in the DFT code, with a search for lower electronic states, 3 runs (2 to 15 atoms): 10 to 41 s each on 8 vCPUs (AMD EPYC, Intel Xeon).", "HSE06-D3(BJ) single point of a molecule in the DFT code, with a search for lower electronic states, 3 runs (2 to 15 atoms): 9 to 53 s each on 8 vCPUs (AMD EPYC, Intel Xeon).", "rev-vdW-DF2 single point, with a search for lower electronic states, 4 runs (141 to 156 atoms): 101 to 197 s each on 16 vCPUs (AMD EPYC, Intel Xeon).", "optB88-vdW single point, with a search for lower electronic states, 4 runs (141 to 156 atoms): 105 to 232 s each on 16 vCPUs (AMD EPYC, Intel Xeon).", "HSE06-D3(BJ) single point, with a search for lower electronic states, 4 runs (141 to 156 atoms): 650 to 1,692 s each on 16 vCPUs (AMD EPYC, Intel Xeon).", "rev-vdW-DF2 single points on 5 structures in the DFT code, with a search for lower electronic states (156 atoms): 470 s on 16 vCPUs (AMD EPYC).", "optB88-vdW single points on 5 structures in the DFT code, with a search for lower electronic states (156 atoms): 1,159 s on 16 vCPUs (AMD EPYC).", "HSE06-D3(BJ) single points on 5 structures in the DFT code, with a search for lower electronic states (156 atoms): 3,252 s on 16 vCPUs (AMD EPYC).", "r²SCAN+rVV10 single points on 5 structures in the DFT code, with a search for lower electronic states (156 atoms): 2,535 s on 16 vCPUs (AMD EPYC).", "search for the lowest product with the learned potential PET-MAD and D3(BJ) (156 atoms): 1,128 s on 16 vCPUs (AMD EPYC).", "r²SCAN+rVV10 search near a path's top in the DFT code, with the learned potential PET-MAD choosing the steps (156 atoms): 2,863 s on 16 vCPUs (Intel Xeon).", "r²SCAN+rVV10 force constants by finite differences in the DFT code, 13 runs (141 to 156 atoms): 272 to 2,960 s each on 16 vCPUs (AMD EPYC, Intel Xeon).", "r²SCAN+rVV10 force constants by finite differences in the DFT code, 2 runs (2 to 15 atoms): 25 to 348 s each on 8 vCPUs (AMD EPYC).", "ωB97M-V single point, with a search for lower electronic states (156 atoms): 2,512 s on 16 vCPUs (AMD EPYC)."]}